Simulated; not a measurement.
{"material": "amorphous B₃₆Si₃₃Al₃₁ oxynitride with 36% N", "family": "silicate glasses and oxynitrides", "design": {"base": "B", "second": "Si", "second_percent": 33, "third": "Al", "third_percent": 31, "fourth": null, "fourth_percent": 0, "nitrogen": 36}, "nominal_atomic_percent": {"Al": 12.86, "B": 14.93, "N": 21.07, "O": 37.46, "Si": 13.69}, "method": "One cell of this glass, which learned potentials quenched from the melt and DFT then relaxed. One cell's values scatter about the glass's. Springs kept the hot anions from pairing. So fast a quench leaves more disorder than a real glass has, and the composition may really crystallise or unmix. VASP then calculated the cells in r²SCAN+rVV10 at one k-point, without spin. A cell counts as relaxed if no force is over 0.15 eV/Å. A learned potential proposes how the ions follow a strain or a field, and directions in which it slides are pinned. That can leave one cell's modulus a fifth too high. The moduli are Voigt's averages, an upper bound. Neighbours are counted within 1.32 times the cation's usual distance to its three nearest anions, and their means are over the cations. The mean bond length averages each kind of bond's median. The formation energy is from the elements' crystals and molecules, whose runs had their own cutoff and k-meshes, with no correction. The electrons' responses are plain r²SCAN's. The spectrum is of independent electrons on a finer mesh, with the empty bands raised by HSE06's shift. Tauc's line is fitted where α is 30,000 to 200,000 per cm, and no gap is given where it ends well below the cells' lowest transitions. The index is at 633 nm, from ε∞ in a finite field, with that spectrum's dispersion.", "check_against_measurements": {"summary": "Against measurements on dense films and bulk glasses of oxides and oxynitrides, this method's mean error, and its root-mean-square error in a change, were: density 1% low and 5% (45 cases); Young's modulus 18% low and 21% (29 cases); index 1% high and 3% (34 cases); dielectric constant κ 3% low and 37% (76 cases); Tauc gap 13% low and 23% (31 cases, and 1 with no value). Over amorphous materials of all sorts, they were 1% high and 2% for 50 bond lengths, and 1% high and 13% for 53 coordination numbers. No formation energy or thermal conductivity was compared.", "properties": {"density": {"bar": "met", "least_change_taken_as_resolved": "12%"}, "Young's modulus": {"bar": "missed, with an error in a change of 21% (23% among films), against a bar of 11% and 64% for predicting no change", "least_change_taken_as_resolved": "26%"}, "refractive index": {"bar": "missed, with an error in a change of 4.1% among films, against a bar of 3.5% and 19% for predicting no change", "least_change_taken_as_resolved": "7%"}, "dielectric constant κ": {"bar": "missed, with an error in a change of 37% (45% among films), against a bar of 15% and 90% for predicting no change", "least_change_taken_as_resolved": "57%"}, "Tauc gap": {"bar": "missed, with an error in a change of 23%, against a bar of 9% and 39% for predicting no change", "least_change_taken_as_resolved": "26%"}, "mean bond length": {"bar": "missed, with an error in a change of 2.7% among films, against a bar of 2% and 22% for predicting no change", "least_change_taken_as_resolved": "4%"}, "mean coordination number": {"bar": "missed, with an error in a change of 13% (15% among films), against a bar of 10% and 69% for predicting no change", "least_change_taken_as_resolved": "17%"}}}, "atoms_in_the_cell": {"Al": 14, "B": 15, "N": 21, "O": 38, "Si": 13}, "density_g_per_cm3": 2.734, "youngs_modulus_gpa": 135.477, "mean_coordination": 3.69, "mean_bond_length_angstrom": 1.658, "formation_energy_ev_per_atom": -2.172, "static_dielectric_constant": 7.409, "refractive_index": 1.751, "tauc_gap_ev": 5.255, "bulk_modulus_gpa": 92.977, "shear_modulus_gpa": 53.882, "electronic_dielectric_constant": 3.007, "hse06_gap_between_levels_at_gamma_ev": 5.12, "failures": [], "structure_from_the_learned_potential": {"cubic_cell_side_angstrom": 10.332, "positions_angstrom": {"Al": [[2.34, 4.811, 4.489], [1.594, 9.53, 6.734], [1.177, 5.128, 9.574], [9.82, 10.068, 1.672], [2.661, 2.479, 2.183], [5.789, 2.499, 2.391], [6.923, 5.442, 5.906], [7.143, 9.117, 9.161], [3.948, 4.687, 0.62], [5.589, 8.06, 4.295], [3.564, 1.833, 9.872], [8.887, 9.986, 6.133], [0.366, 7.092, 5.978], [4.091, 4.669, 7.598]], "B": [[5.07, 9.98, 0.471], [6.783, 3.295, 7.417], [6.966, 0.967, 7.405], [0.358, 1.67, 5.77], [0.413, 9.039, 4.168], [8.467, 1.741, 1.53], [6.068, 6.155, 1.008], [6.651, 8.584, 1.55], [6.159, 4.467, 9.429], [4.304, 9.7, 8.504], [0.708, 10.047, 9.192], [8.362, 6.931, 7.895], [10.049, 5.41, 2.282], [2.249, 0.943, 4.411], [10.125, 7.786, 8.517]], "N": [[6.451, 9.592, 0.484], [10.161, 8.8, 5.462], [1.592, 0.86, 5.57], [5.695, 0.905, 3.197], [7.105, 6.645, 7.281], [9.71, 6.794, 7.47], [2.902, 0.979, 3.247], [0.487, 6.989, 9.82], [0.372, 9.128, 8.188], [4.936, 5.745, 1.757], [4.336, 0.18, 9.674], [9.201, 5.542, 1.103], [7.519, 2.829, 1.563], [8.457, 7.73, 9.187], [4.362, 6.52, 7.246], [5.824, 3.985, 6.555], [9.709, 1.476, 0.87], [6.728, 8.712, 2.957], [4.784, 4.541, 9.336], [5.21, 3.689, 3.722], [3.372, 10.003, 7.403]], "O": [[5.454, 8.702, 8.435], [0.771, 1.057, 8.956], [1.106, 9.566, 0.156], [0.136, 9.976, 3.255], [3.553, 2.392, 8.149], [2.282, 4.91, 0.544], [5.876, 8.506, 5.917], [3.049, 6.202, 3.715], [4.222, 9.807, 1.525], [7.738, 10.157, 7.717], [6.719, 7.299, 0.945], [9.716, 4.371, 3.14], [4.307, 1.829, 5.632], [0.668, 6.297, 2.545], [2.029, 2.087, 0.529], [1.946, 7.649, 6.663], [7.504, 2.178, 7.103], [1.501, 8.196, 3.97], [2.275, 5.406, 8.13], [7.074, 3.836, 8.645], [5.641, 0.891, 7.534], [2.452, 7.75, 1.476], [8.209, 0.574, 2.311], [9.268, 8.438, 1.27], [7.725, 0.059, 4.901], [6.797, 5.102, 0.245], [5.852, 6.229, 4.534], [4.139, 8.969, 3.976], [2.132, 3.644, 3.268], [0.705, 5.454, 5.166], [0.269, 3.628, 9.519], [2.879, 7.826, 9.201], [9.741, 1.109, 6.479], [7.218, 5.178, 2.753], [3.435, 4.252, 5.801], [8.445, 4.757, 5.424], [4.281, 2.775, 1.193], [0.216, 2.946, 5.233]], "Si": [[9.262, 7.145, 0.319], [4.763, 3.349, 5.313], [2.862, 6.931, 7.81], [4.08, 1.192, 7.114], [5.655, 7.572, 7.187], [1.771, 8.027, 0.052], [0.489, 2.168, 10.129], [2.028, 7.119, 2.899], [4.282, 10.277, 3.067], [9.838, 4.319, 4.79], [7.106, 10.327, 3.439], [7.894, 4.483, 1.455], [5.648, 5.237, 3.223]]}}, "structure_relaxed_by_dft": {"cubic_cell_side_angstrom": 10.316, "positions_angstrom": {"Al": [[2.347, 4.809, 4.495], [1.613, 9.518, 6.735], [1.172, 5.125, 9.55], [9.811, 10.061, 1.668], [2.643, 2.49, 2.173], [5.771, 2.511, 2.373], [6.921, 5.436, 5.889], [7.131, 9.096, 9.151], [3.938, 4.69, 0.609], [5.591, 8.062, 4.308], [3.553, 1.834, 9.861], [8.855, 9.953, 6.113], [0.34, 7.066, 5.968], [4.075, 4.667, 7.583]], "B": [[5.066, 9.967, 0.478], [6.788, 3.276, 7.388], [6.963, 0.953, 7.377], [0.358, 1.639, 5.767], [0.384, 9.021, 4.156], [8.444, 1.745, 1.519], [6.06, 6.156, 0.993], [6.653, 8.581, 1.556], [6.152, 4.46, 9.403], [4.294, 9.674, 8.513], [0.703, 10.028, 9.176], [8.352, 6.899, 7.897], [10.047, 5.399, 2.282], [2.24, 0.935, 4.397], [10.127, 7.759, 8.506]], "N": [[6.452, 9.586, 0.489], [10.075, 8.739, 5.42], [1.593, 0.83, 5.562], [5.679, 0.919, 3.182], [7.091, 6.612, 7.294], [9.701, 6.762, 7.474], [2.881, 0.982, 3.226], [0.495, 6.976, 9.818], [0.374, 9.105, 8.178], [4.93, 5.743, 1.737], [4.326, 0.183, 9.669], [9.192, 5.537, 1.113], [7.5, 2.834, 1.553], [8.436, 7.712, 9.191], [4.35, 6.521, 7.214], [5.83, 3.974, 6.529], [9.688, 1.485, 0.86], [6.719, 8.708, 2.966], [4.78, 4.556, 9.312], [5.185, 3.697, 3.709], [3.378, 9.981, 7.393]], "O": [[5.443, 8.677, 8.442], [0.765, 1.054, 8.934], [1.1, 9.554, 0.167], [0.142, 9.988, 3.253], [3.546, 2.396, 8.141], [2.268, 4.891, 0.543], [5.912, 8.504, 5.927], [3.062, 6.197, 3.722], [4.225, 9.767, 1.536], [7.727, 10.115, 7.695], [6.724, 7.294, 0.959], [9.713, 4.353, 3.136], [4.301, 1.819, 5.617], [0.673, 6.294, 2.557], [2.017, 2.091, 0.519], [1.927, 7.647, 6.638], [7.503, 2.158, 7.057], [1.501, 8.202, 3.961], [2.272, 5.408, 8.116], [7.062, 3.795, 8.632], [5.639, 0.899, 7.538], [2.466, 7.726, 1.475], [8.195, 0.576, 2.306], [9.253, 8.431, 1.284], [7.698, 0.099, 4.901], [6.798, 5.107, 0.228], [5.844, 6.231, 4.536], [4.138, 8.977, 4.004], [2.12, 3.641, 3.277], [0.716, 5.433, 5.167], [0.262, 3.631, 9.479], [2.876, 7.831, 9.176], [9.731, 1.072, 6.48], [7.196, 5.175, 2.752], [3.43, 4.238, 5.804], [8.444, 4.762, 5.412], [4.267, 2.777, 1.179], [0.207, 2.916, 5.228]], "Si": [[9.248, 7.138, 0.329], [4.764, 3.34, 5.3], [2.856, 6.933, 7.781], [4.077, 1.193, 7.106], [5.655, 7.556, 7.183], [1.776, 8.018, 0.059], [0.481, 2.173, 10.098], [2.032, 7.117, 2.908], [4.268, 10.271, 3.067], [9.834, 4.297, 4.785], [7.089, 0.014, 3.434], [7.882, 4.485, 1.454], [5.62, 5.249, 3.214]]}}, "run_times": ["melt and quench on the learned potential PET-MAD-S 1.6 (with VASP's single points, to correct its pressure), 6 runs (99 to 101 atoms): 4,936 to 6,762 s each on 4 vCPUs (AMD EPYC, Intel Xeon).", "r²SCAN+rVV10 relaxation in VASP, 6 runs (99 to 101 atoms): 196 to 390 s each on 16 vCPUs (AMD EPYC, Intel Xeon).", "r²SCAN response to a field in VASP, 4 runs (99 to 101 atoms): 880 to 1,344 s each on 16 vCPUs (AMD EPYC).", "r²SCAN+rVV10 force constants in VASP, 4 runs (99 to 101 atoms): 413 to 624 s each on 16 vCPUs (AMD EPYC).", "r²SCAN+rVV10 elastic constants in VASP, 6 runs (99 to 101 atoms): 662 to 1,055 s each on 16 vCPUs (AMD EPYC, Intel Xeon).", "HSE06 levels in VASP, 4 runs (99 to 101 atoms): 85 to 147 s each on 16 vCPUs (AMD EPYC, Intel Xeon).", "r²SCAN optical spectrum in VASP, 4 runs (99 to 101 atoms): 324 to 653 s each on 16 vCPUs (AMD EPYC, Intel Xeon)."]}